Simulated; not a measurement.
{"formula": "Tl2AgBiBr6", "space_group": "P2_1/c", "property": "electric field gradients and quadrupole couplings", "method": {"name": "r²SCAN+rVV10", "program": "dft", "known_error": "In our tests on 74 crystals, 83 quadrupole couplings of various elements lay typically 10% from the measured ones, and within 25% four times in five, though small ones can be far off."}, "notes": ["The gradients are for atoms at rest. Vzz is the tensor's principal value of largest size. A coupling is the size of eQVzz/h, for the isotope's tabulated quadrupole moment Q (Stone, IAEA, INDC(NDS)-0833, 2021, and for Bi arXiv:2503.19488). A site's number counts its element's sites in the structure's order. The gradients are calculated with harder PAW data than usual, which can change the gradients at elements other than Bi by about a tenth.", "Spin–orbit coupling is left out, which can move the gradients at and beside Tl and Bi. In our tests it moved some heavy elements' by next to nothing, and Bi's in Bi₂Se₃ by over half.", "The remaining notes are on the crystal's structure and ground state.", "r²SCAN+rVV10 puts Cu's and Ag's filled d levels too high, so such a compound's gap is typically 1 to 2 eV too narrow, and can close.", "With spin–orbit coupling a gap in r²SCAN+rVV10 is usually too narrow, so it needn't be nearer the real one than the gap without."], "values": {"sites": {"Tl": {"Vzz_1e21_V_per_m2": -3.74, "asymmetry": 0.09}, "Ag": {"Vzz_1e21_V_per_m2": 1.63, "asymmetry": 0.52}, "Bi": {"Vzz_1e21_V_per_m2": 1.96, "asymmetry": 0.51, "Vzz_axis": "at 83° to its shortest bond (to Br)", "isotope": "209Bi", "quadrupole_coupling_size_MHz": 20.0, "highest_NQR_line_MHz": 3.27}, "Br1": {"Vzz_1e21_V_per_m2": 22.0, "asymmetry": 0.12, "isotope": "79Br", "quadrupole_coupling_size_MHz": 164, "highest_NQR_line_MHz": 82.3}, "Br2": {"Vzz_1e21_V_per_m2": 24.4, "asymmetry": 0.02, "isotope": "79Br", "quadrupole_coupling_size_MHz": 182, "highest_NQR_line_MHz": 90.9}, "Br3": {"Vzz_1e21_V_per_m2": 22.8, "asymmetry": 0.38, "isotope": "79Br", "quadrupole_coupling_size_MHz": 170, "highest_NQR_line_MHz": 87.0}}}, "structure": {"cell": {"a": 7.237, "b": 8.065, "c": 12.954, "beta": 122.83}, "sites": [["Tl", "4e", 0.2056, 0.0971, 0.7491], ["Ag", "2a", 0, 0, 0], ["Bi", "2d", 0.5, 0, 0.5], ["Br", "4e", 0.1233, 0.1864, 0.4521], ["Br", "4e", 0.2792, 0.6873, 0.4544], ["Br", "4e", 0.353, 0.0163, 0.246]], "relaxed_in": "r²SCAN+rVV10", "starting_structure": "a calculated one from the Alexandria database"}, "ground_state": {"method": "r²SCAN+rVV10", "program": "dft", "energy_above_hull_meV_per_atom": 12, "magnetic_order": "none"}, "notes_on_the_results": {"notes": ["By Löwdin's projections, Bi's p orbital along the axis of Vzz holds 0.67 electrons, and the two across it 0.67 each on average. These counts move charge from anions to cations, so they compare only between sites with like neighbours, and to about 0.03 electron. In our tests an imbalance of under 0.2 electron followed the gradient poorly."]}, "run_times": {"this_property": ["r²SCAN+rVV10 single point with electric field gradients (20 atoms, 72 k-points, 800 eV cutoff): 76 s on 16 vCPUs (Intel Xeon).", "r²SCAN+rVV10 single point (20 atoms, 72 k-points): 35 s on 16 vCPUs (Intel Xeon).", "Together these used 30 vCPU-minutes."]}}